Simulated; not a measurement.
{"formula": "Sr5Au2In", "space_group": "I4/mcm", "property": "electric field gradients and quadrupole couplings", "method": {"name": "r²SCAN", "program": "dft", "known_error": "These runs use's own PAW data, which differ from the ground state's."}, "notes": ["The gradients are for atoms at rest. Vzz is the tensor's principal value of largest size. A coupling is the size of eQVzz/h, for the isotope's tabulated quadrupole moment Q (Stone, IAEA, INDC(NDS)-0833, 2021). A site's number counts its element's sites in the structure's order.", "Spin–orbit coupling is left out, which can move the gradients at and beside Au and In. In our tests it moved some heavy elements' by next to nothing, and Bi's in Bi₂Se₃ by over half."], "caution": "Some of these results are doubtful; see the notes after them.", "values": {"sites": {"Sr1": {"Vzz_1e21_V_per_m2": 0.5, "asymmetry": 0.0, "isotope": "87Sr", "quadrupole_coupling_size_MHz": 3.65, "highest_NQR_line_MHz": 0.609}, "Sr2": {"Vzz_1e21_V_per_m2": 1.99, "asymmetry": 0.51, "isotope": "87Sr", "quadrupole_coupling_size_MHz": 14.7, "highest_NQR_line_MHz": 2.39}, "Au": {"Vzz_1e21_V_per_m2": -13.5, "asymmetry": 0.7, "Vzz_axis": "at right angles to c (towards a neighbouring Au)", "isotope": "197Au", "quadrupole_coupling_size_MHz": 178, "highest_NQR_line_MHz": 95.9}, "In": {"Vzz_1e21_V_per_m2": null}}}, "structure": {"cell": {"a": 8.507, "c": 15.589}, "sites": [["Sr", "4c", 0, 0, 0], ["Sr", "16l", 0.1701, 0.6701, 0.1391], ["Au", "8h", 0.376, 0.876, 0], ["In", "4a", 0, 0, 0.25]], "relaxed_in": "r²SCAN", "starting_structure": "a calculated one from the Alexandria database"}, "ground_state": {"method": "r²SCAN", "program": "dft", "energy_above_hull_meV_per_atom": 0, "magnetic_order": "none"}, "notes_on_the_results": {"notes": ["In 10²¹ V/m², Vzz comes out as −0.19 (asymmetry 0.00) at In. That isn't given as a value, since it changes much with the k-points.", "By Löwdin's projections in the DFT code, Au's d orbitals hold 9.70 electrons, and dxy + dx²−y² − (dxz + dyz)/2 − dz² is 0.00, with z along the axis of Vzz. These counts move charge from anions to cations, so they compare only between sites with like neighbours, and to about 0.03 electron. A positive imbalance makes Vzz more positive, but uneven p orbitals, which aren't counted, often outweigh it.", "The gradient at Au is less sure than the known error says. Those of linear gold(I) were 11 to 38% too small, and those of square-planar gold(III) up to 1.9 mm/s off, most of all where the measured one is near zero.", "At Sr1 and Sr2, a coarser mesh of k-points may change the gradient by up to a quarter, or by 0.04 × 10²¹ V/m² where it is small."]}, "run_times": {"this_property": ["r²SCAN single point with electric field gradients (16 atoms, 392 k-points): 88 s on 4 vCPUs (Intel Xeon).", "r²SCAN single point with electric field gradients on a coarser k-mesh as a check (16 atoms, 200 k-points): 66 s on 4 vCPUs (Intel Xeon).", "r²SCAN single point (16 atoms, 200 k-points): 20 s on 16 vCPUs (AMD EPYC).", "Together these used 16 vCPU-minutes."]}}